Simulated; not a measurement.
{"series": "Core levels after adsorption of NO on the close-packed faces of bare metals", "what_changes": "the metal", "about": "These values are gathered from the members' own records, and the series may have further members that aren't given here. A pair of members is compared in the methods that have both. The methods disagree on it if two put it in opposite orders, each by more than any stated margin, and it's otherwise too close to tell if one is within that margin. Signs are counted likewise. A percentage is null where the mean size is within the margin. Agreement between methods doesn't show that they're right.", "quantities": [{"quantity": "O 1s binding energy from the Fermi level, in eV", "methods_and_checks": ["Plane-wave PAW DFT in VASP 6.6.1, as the difference of total energies with and without a core hole, corrected on a surface for the hole's periodic images. Each functional takes the same structure, which r²SCAN+rVV10 in our DFT code relaxed, mostly from a learned potential's proposal. Each element's binding energies are tied to one measured line, so the functionals' agreement on their size shows little, and it's their changes between members that test them. The runs have a frozen core, and on our test molecules r²SCAN's 2p shifts of Al, Si, P and S were on average 6 to 7% larger than all-electron PySCF's, by up to 0.6 eV, and some metals' were off by as large a share or more. A small shift whose initial- and final-state parts nearly cancel can be off by a larger one. A member with unlike atoms of an element gives the sort that its note names. Unless the quantity names an element, that atom can be of another element from one member to the next, as the one that binds comes first. Outside metals each face has its own zero, its vacuum level, so a change of binding energy between faces includes that of their potentials, and spectra wouldn't show it as it stands. Members can differ in their site and coverage, and their own records have the known errors."], "members": [{"member": "bare Al(111)", "note": "1s of O in NO, bonded to N, and to Al of the surface; its sort is unchecked against measurements", "r²SCAN": 530.33, "RPBE": 530.37, "PBEsol": 530.56}, {"member": "bare Cu(111)", "note": "1s of O in NO, bonded to N", "r²SCAN": 530.51, "RPBE": 530.61, "PBEsol": 530.74}, {"member": "bare Mo(110)", "note": "1s of O in NO, bonded to N, and to 2 Mo of the surface", "r²SCAN": 531.33, "RPBE": 531.38, "PBEsol": 531.57}, {"member": "bare Ru(0001)", "note": "1s of O in NO, bonded to N", "r²SCAN": 530.2, "RPBE": 530.28, "PBEsol": 530.38}, {"member": "bare Rh(111)", "note": "1s of O in NO, bonded to N", "r²SCAN": 530.67, "RPBE": 530.74, "PBEsol": 530.84}, {"member": "bare W(110)", "note": "1s of O in NO, bonded to N, and to W of the surface; its sort is unchecked against measurements", "r²SCAN": 530.76, "RPBE": 530.83, "PBEsol": 530.99}, {"member": "bare Ir(111)", "note": "1s of O in NO, bonded to N", "r²SCAN": 530.45, "RPBE": 530.54, "PBEsol": 530.65}], "agreement": {"margin": 0.1, "all methods": {"on_each_member's_sign": {"agree": 7, "disagree": 0}, "on_each_pair's_order": {"agree": 16, "disagree": 0, "too_close_to_tell": 5}}, "RPBE against r²SCAN": {"on_each_member's_sign": {"agree": 7, "disagree": 0}, "on_each_pair's_order": {"agree": 18, "disagree": 0, "too_close_to_tell": 3}, "mean_difference": 0.0714, "mean_absolute_difference_as_percent_of_the_mean_size": 0.0, "mean_absolute_difference_in_changes_between_members_as_percent_of_their_mean_size": 6.0}, "PBEsol against r²SCAN": {"on_each_member's_sign": {"agree": 7, "disagree": 0}, "on_each_pair's_order": {"agree": 17, "disagree": 0, "too_close_to_tell": 4}, "mean_difference": 0.211, "mean_absolute_difference_as_percent_of_the_mean_size": 0.0, "mean_absolute_difference_in_changes_between_members_as_percent_of_their_mean_size": 7.6}}}, {"quantity": "N 1s binding energy from the Fermi level, in eV", "methods_and_checks": ["Plane-wave PAW DFT in VASP 6.6.1, as the difference of total energies with and without a core hole, corrected on a surface for the hole's periodic images. Each functional takes the same structure, which r²SCAN+rVV10 in our DFT code relaxed, mostly from a learned potential's proposal. Each element's binding energies are tied to one measured line, so the functionals' agreement on their size shows little, and it's their changes between members that test them. The runs have a frozen core, and on our test molecules r²SCAN's 2p shifts of Al, Si, P and S were on average 6 to 7% larger than all-electron PySCF's, by up to 0.6 eV, and some metals' were off by as large a share or more. A small shift whose initial- and final-state parts nearly cancel can be off by a larger one. A member with unlike atoms of an element gives the sort that its note names. Unless the quantity names an element, that atom can be of another element from one member to the next, as the one that binds comes first. Outside metals each face has its own zero, its vacuum level, so a change of binding energy between faces includes that of their potentials, and spectra wouldn't show it as it stands. Members can differ in their site and coverage, and their own records have the known errors."], "members": [{"member": "bare Al(111)", "note": "1s of N in NO, bonded to O, and to 3 Al of the surface; its sort is unchecked against measurements", "r²SCAN": 397.5, "RPBE": 397.55, "PBEsol": 397.79}, {"member": "bare Cu(111)", "note": "1s of N in NO, bonded to O, and to 3 Cu of the surface", "r²SCAN": 399.27, "RPBE": 399.27, "PBEsol": 399.55}, {"member": "bare Mo(110)", "note": "1s of N in NO, bonded to O, and to 3 Mo of the surface", "r²SCAN": 398.04, "RPBE": 398.12, "PBEsol": 398.34}, {"member": "bare Ru(0001)", "note": "1s of N in NO, bonded to O, and to 3 Ru of the surface", "r²SCAN": 399.78, "RPBE": 399.81, "PBEsol": 400.03}, {"member": "bare Rh(111)", "note": "1s of N in NO, bonded to O, and to 3 Rh of the surface", "r²SCAN": 400.3, "RPBE": 400.31, "PBEsol": 400.54}, {"member": "bare W(110)", "note": "1s of N in NO, bonded to O, and to 3 W of the surface; its sort is unchecked against measurements", "r²SCAN": 398.22, "RPBE": 398.3, "PBEsol": 398.52}, {"member": "bare Ir(111)", "note": "1s of N in NO, bonded to O, and to 3 Ir of the surface", "r²SCAN": 400.53, "RPBE": 400.54, "PBEsol": 400.76}], "agreement": {"margin": 0.1, "all methods": {"on_each_member's_sign": {"agree": 7, "disagree": 0}, "on_each_pair's_order": {"agree": 21, "disagree": 0}}, "RPBE against r²SCAN": {"on_each_member's_sign": {"agree": 7, "disagree": 0}, "on_each_pair's_order": {"agree": 21, "disagree": 0}, "mean_difference": 0.0371, "mean_absolute_difference_as_percent_of_the_mean_size": 0.0, "mean_absolute_difference_in_changes_between_members_as_percent_of_their_mean_size": 2.8}, "PBEsol against r²SCAN": {"on_each_member's_sign": {"agree": 7, "disagree": 0}, "on_each_pair's_order": {"agree": 21, "disagree": 0}, "mean_difference": 0.27, "mean_absolute_difference_as_percent_of_the_mean_size": 0.1, "mean_absolute_difference_in_changes_between_members_as_percent_of_their_mean_size": 2.4}}}, {"quantity": "shift from the substrate's own line, of a surface atom that the species has changed, in eV", "methods_and_checks": ["Plane-wave PAW DFT in VASP 6.6.1, as the difference of total energies with and without a core hole, corrected on a surface for the hole's periodic images. Each functional takes the same structure, which r²SCAN+rVV10 in our DFT code relaxed, mostly from a learned potential's proposal. Each element's binding energies are tied to one measured line, so the functionals' agreement on their size shows little, and it's their changes between members that test them. The runs have a frozen core, and on our test molecules r²SCAN's 2p shifts of Al, Si, P and S were on average 6 to 7% larger than all-electron PySCF's, by up to 0.6 eV, and some metals' were off by as large a share or more. A small shift whose initial- and final-state parts nearly cancel can be off by a larger one. A member with unlike atoms of an element gives the sort that its note names. Unless the quantity names an element, that atom can be of another element from one member to the next, as the one that binds comes first. Outside metals each face has its own zero, its vacuum level, so a change of binding energy between faces includes that of their potentials, and spectra wouldn't show it as it stands. Members can differ in their site and coverage, and their own records have the known errors."], "members": [{"member": "bare Al(111)", "note": "2p3/2 of surface Al bonded to 9 Al, and to O and N of the species; its sort is unchecked against measurements", "r²SCAN": 0.26, "RPBE": 0.28, "PBEsol": 0.26}, {"member": "bare Cu(111)", "note": "2p3/2 of surface Cu bonded to 9 Cu, and to N of the species", "r²SCAN": -0.01, "RPBE": -0.01, "PBEsol": 0.0}, {"member": "bare Mo(110)", "note": "3d5/2 of surface Mo bonded to 10 Mo, and to N of the species", "r²SCAN": -0.12, "RPBE": -0.15, "PBEsol": -0.15}, {"member": "bare Ru(0001)", "note": "3d5/2 of surface Ru bonded to 9 Ru, and to N of the species", "r²SCAN": -0.27, "RPBE": -0.27, "PBEsol": -0.25}, {"member": "bare Rh(111)", "note": "3d5/2 of surface Rh bonded to 9 Rh, and to N of the species", "r²SCAN": -0.22, "RPBE": -0.23, "PBEsol": -0.23}, {"member": "bare W(110)", "note": "4f7/2 of surface W bonded to 10 W, and to O and N of the species; its sort is unchecked against measurements", "r²SCAN": 0.28, "RPBE": 0.25, "PBEsol": 0.25}, {"member": "bare Ir(111)", "note": "4f7/2 of surface Ir bonded to 9 Ir, and to N of the species", "r²SCAN": -0.29, "RPBE": -0.28, "PBEsol": -0.27}], "agreement": {"margin": 0.1, "all methods": {"on_each_member's_sign": {"agree": 6, "disagree": 0, "too_close_to_tell": 1}, "on_each_pair's_order": {"agree": 15, "disagree": 0, "too_close_to_tell": 6}}, "RPBE against r²SCAN": {"on_each_member's_sign": {"agree": 6, "disagree": 0, "too_close_to_tell": 1}, "on_each_pair's_order": {"agree": 16, "disagree": 0, "too_close_to_tell": 5}, "mean_difference": -0.00571, "mean_absolute_difference_as_percent_of_the_mean_size": 6.9, "mean_absolute_difference_in_changes_between_members_as_percent_of_their_mean_size": 8.1}, "PBEsol against r²SCAN": {"on_each_member's_sign": {"agree": 6, "disagree": 0, "too_close_to_tell": 1}, "on_each_pair's_order": {"agree": 15, "disagree": 0, "too_close_to_tell": 6}, "mean_difference": -0.00286, "mean_absolute_difference_as_percent_of_the_mean_size": 8.3, "mean_absolute_difference_in_changes_between_members_as_percent_of_their_mean_size": 9.1}}}]}